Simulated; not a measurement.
{"formula": "CaCu2F8", "space_group": "I422", "property": "elastic stiffness", "method": {"name": "r²SCAN, from the stresses under strains of about 1% with the atoms relaxed, at 0 K", "program": "dft", "known_error": "In our tests of r²SCAN on semiconductors and insulators without moments, the bulk modulus was typically 6% from the measured one (167 crystals), and the shear modulus 4%, mostly too high (57)."}, "notes": ["The constants are the independent ones, in Voigt's notation, with x along a and y in the plane of a and b.", "The first three moduli are a polycrystal's, as Hill's means of Reuss's and Voigt's bounds, and they give the sound speeds and the Debye temperature. The hydrostatic bulk modulus is a single crystal's, in the limit of zero pressure. The minimum conductivity is Cahill's estimate of what vibrations alone would carry in the same solid fully disordered, at high temperature, and isn't the crystal's.", "An elastically stable crystal can still have unstable vibrations.", "The remaining notes are on the crystal's structure and ground state.", "In our tests on oxides and fluorides of Cu or Ag that is beyond divalent, the gap in r²SCAN was typically 45 to 65% narrower than HSE06's, which may itself be too wide."], "structure": {"cell": {"a": 5.328, "c": 10.213}, "sites": [["Ca", "2a", 0, 0, 0], ["Cu", "4d", 0, 0.5, 0.25], ["F", "16k", 0.1607, 0.327, 0.8698]], "relaxed_in": "r²SCAN", "starting_structure": "a calculated one from the Open Quantum Materials Database"}, "values": {"bulk_modulus_GPa": 39.0, "shear_modulus_GPa": 6.5, "young_modulus_GPa": 18.6, "poisson_ratio": 0.42, "elastically_stable": true, "elastic_constants_GPa": {"C11": 42.1, "C12": 40.5, "C13": 27.3, "C33": 82.2, "C44": 2.2, "C66": 25.9}, "density_g_per_cm3": 3.66, "hydrostatic_bulk_modulus_GPa": 38.4, "bulk_modulus_bounds_GPa": [38.4, 39.6], "shear_modulus_bounds_GPa": [2.3, 10.8], "universal_anisotropy_index": 19, "bulk_over_shear_modulus": 5.96, "young_moduli_along_x_y_z_GPa": [3.1, 3.1, 64.2], "linear_compressibilities_along_x_y_z_per_TPa": [10.4, 10.4, 5.28], "longitudinal_sound_speed_km_per_s": 3.61, "transverse_sound_speed_km_per_s": 1.34, "mean_sound_speed_km_per_s": 1.52, "debye_temperature_K": 191, "minimum_lattice_thermal_conductivity_W_per_m_K": 0.63}, "ground_state": {"method": "r²SCAN", "program": "dft", "energy_above_hull_meV_per_atom": 75, "magnetic_order": "none"}, "notes_on_the_results": {"notes": ["The crystal is so anisotropic that its polycrystal's shear modulus, and what follows from that, is only a rough guide. The stiffness against a strain in the proportions ε₁ = 1, ε₂ = −1, ε₅ = −0.1 is so near zero that a small error could make the crystal unstable.", "The remaining notes are on the crystal's structure and ground state.", "The crystal's relaxation began in space group P1 with 11 atoms in the primitive cell, and ended within 0.03 Å of the higher symmetry of space group I422."]}, "run_times": {"this_property": ["r²SCAN relaxation in a fixed cell for the elastic constants, 9 runs (11 atoms, 128 k-points): from 7 s (1 step) to 23 s (5 steps) on 16 vCPUs (AMD EPYC), summing to 2.4 min."]}}